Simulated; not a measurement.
{"formula": "NdTeCl", "space_group": "P4/nmm", "property": "Seebeck coefficient against doping and temperature", "of": {"carriers": "holes"}, "method": {"name": "Boltzmann equation at a constant relaxation time, on HSE06's bands without spin–orbit coupling, as our own script fitted them to its levels and r²SCAN's", "program": "Our DFT code and BoltzTraP2 26.3.1", "known_error": "In our tests on 16 doped crystals with gaps under 1 eV in r²SCAN, it missed 66 measured coefficients by 20 μV/K in the median, and nine in ten by under 70. Those tests were with spin–orbit coupling. Our checks add no k-points between the lines that a note describes, so a value can occasionally be off by several times what they show, above all where many bands cross near an edge, as in a supercell."}, "notes": ["Each mass is that of one parabolic band with as many holes and the same conductivity or Seebeck coefficient. Those are of the holes alone, and count the undoped crystal's own among them.", "The values without an axis are for grains of all orientations side by side.", "While one sign of carrier conducts, the coefficient depends on how the relaxation time changes with energy, and not on its length. The second set of values has scattering in proportion to the density of states, which in doped crystals missed measurements by more, nearly always falling short, and sometimes had the wrong sign.", "The highest power factor is sought among the dopings of 10¹⁷ to 10²¹ per cm³ that give the coefficient the carriers' own sign, and leave the Fermi level within 0.5 eV of the gap.", "Doping only moves the Fermi level in the static crystal's bands, which is crude at 10²¹ per cm³. Phonon drag and polarons are left out, and whether the crystal can be so doped or so heated isn't calculated.", "The remaining notes are on the crystal's structure and ground state.", "Nd is calculated as trivalent, with its 4f electrons held in the core, so their moment and levels are left out. Its PAW file is pslibrary's, regenerated with an added f projector that was set by agreement with VASP.", "With spin–orbit coupling a gap in r²SCAN+rVV10 is usually too narrow, so it needn't be nearer the real one than the gap without.", "The ground state's values with spin–orbit coupling are our DFT code's without it, plus the changes that VASP finds in r²SCAN, since our DFT code can't add it with our PAW files that hold 4f electrons in the core."], "caution": "Some of these results are doubtful; see the notes after them.", "values": {"net_doping_per_cm3": [1e+18, 1e+19, 1e+20, 1e+21], "seebeck_coefficient_microvolt_per_K": {"300 K": [504, 308, 132, 19], "600 K": [589, 391, 200, 59], "900 K": [613, 443, 249, 99]}, "seebeck_coefficient_with_scattering_by_density_of_states_microvolt_per_K": {"300 K": [455, 260, 94, -43], "600 K": [542, 345, 157, -16], "900 K": [471, 389, 196, 19]}, "seebeck_coefficient_by_axis_microvolt_per_K": {"a": {"300 K": [504, 309, 133, 14], "600 K": [589, 391, 199, 54], "900 K": [614, 442, 247, 95]}, "c": {"300 K": [489, 293, 113, 91], "600 K": [584, 387, 203, 134], "900 K": [586, 474, 289, 158]}}, "conductivity_over_relaxation_time_1e18_per_ohm_m_s": {"300 K": [0.069, 0.69, 6.7, 39], "600 K": [0.063, 0.63, 6.1, 38], "900 K": [0.056, 0.54, 5.2, 35]}, "conductivity_over_relaxation_time_by_axis_1e18_per_ohm_m_s": {"a": {"300 K": [0.099, 0.98, 9.5, 56], "600 K": [0.09, 0.9, 8.7, 53], "900 K": [0.079, 0.77, 7.4, 49]}, "c": {"300 K": [0.011, 0.1, 0.92, 6.7], "600 K": [0.0086, 0.085, 0.79, 7.4], "900 K": [0.0084, 0.078, 0.75, 7.5]}}, "undoped_seebeck_coefficient_microvolt_per_K": {"600 K": -41, "900 K": -62}, "undoped_seebeck_coefficient_with_scattering_by_density_of_states_microvolt_per_K": {"600 K": -647, "900 K": -468}, "undoped_seebeck_coefficient_by_axis_microvolt_per_K": {"a": {"600 K": 24, "900 K": -19}, "c": {"600 K": -582, "900 K": -410}}, "undoped_conductivity_over_relaxation_time_1e18_per_ohm_m_s": {"600 K": 0.00033, "900 K": 0.015}, "undoped_conductivity_over_relaxation_time_by_axis_1e18_per_ohm_m_s": {"a": {"600 K": 0.00044, "900 K": 0.02}, "c": {"600 K": 0.00011, "900 K": 0.0049}}, "undoped_carriers_of_each_sign_per_cm3": {"600 K": 2300000000000000.0, "900 K": 1.2e+17}, "fermi_level_below_the_valence_band_top_eV": {"300 K": [-0.09, -0.02, 0.06, 0.3], "600 K": [-0.23, -0.11, 0.03, 0.27], "900 K": [-0.4, -0.22, -0.03, 0.24]}, "conductivity_mass_in_electron_masses": {"300 K": [0.41, 0.41, 0.42, 0.72], "600 K": [0.45, 0.45, 0.46, 0.74], "900 K": [0.52, 0.52, 0.54, 0.8]}, "seebeck_mass_in_electron_masses": {"300 K": [1.1, 1.1, 1.1, 0.62], "600 K": [1.0, 1.0, 1.0, 1.0], "900 K": [1.0, 1.0, 1.0, 1.2]}, "highest_power_factor_over_relaxation_time_1e10_W_per_m_K2_s": {"300 K": 12, "600 K": 25, "900 K": 39}, "doping_at_that_power_factor_per_cm3": {"300 K": 1e+20, "600 K": 2e+20, "900 K": 3e+20}, "seebeck_coefficient_at_that_power_factor_microvolt_per_K": {"300 K": 130, "600 K": 164, "900 K": 164}, "gap_of_these_bands_eV": 1.0}, "structure": {"origin_choice": 2, "cell": {"a": 4.453, "c": 8.188}, "sites": [["Nd", "2c", 0.25, 0.25, 0.2393], ["Te", "2c", 0.25, 0.25, 0.6357], ["Cl", "2a", 0.75, 0.25, 0]], "relaxed_in": "r²SCAN+rVV10", "starting_structure": "a calculated one from the Materials Project"}, "ground_state": {"method": "r²SCAN+rVV10", "program": "our DFT code", "energy_above_hull_meV_per_atom": 0, "magnetic_order_without_4f_moments": "none"}, "notes_on_the_results": {"notes": ["The bands are r²SCAN's, corrected by a fit to HSE06's own levels at 60 k-points. Near the edges the fit misses a point that is left out of it by about 3 meV, on average.", "The bands have a gap of 1.00 eV, against a gap of 0.75 eV in r²SCAN. The 4f electrons of Nd are held in the core. That leaves out their moments, which would scatter the carriers, and their levels, which may lie in the gap and trap them.", "Within 0.3 eV of their top, the valence bands have maxima at Γ (one valley, shared by 2 bands).", "These bands leave out spin–orbit coupling, which our DFT code can't give with the PAW files that we made to hold 4f in the core. It would change the coefficient wherever it splits or moves a band's edge, and may well split the holes', which several bands share. In VASP's r²SCAN, the bands have a gap of 0.43 eV with it, and a gap of 0.74 eV without.", "The sums count the calculated bands' states within 1.2 eV of the band edges, with BoltzTraP2's limit on the Fermi function's argument (fd._FD_XMAX) set to 60. For the second set, our script finds the mean squared velocity at each energy in bins of 0.005 meV, on up to eight randomly shifted k-meshes.", "BoltzTraP2 interpolated the bands from 322 k-points that symmetry leaves distinct, and misses further points near the edges by about 2 meV. The crystal's lattice planes lie up to 8.2 Å apart, so each k-point near a band edge was put on a line of 12 across the zone, at right angles to those planes. As a check, the sums were repeated with lines of half as many, and with a Fourier series that is smoother from one line to the next, each time with other random shifts. That changes the given tables of Seebeck coefficients and conductivities by 4% or less, with a coefficient's size taken as at least 86 μV/K and at most 500.", "The undoped crystal's own electrons and holes change the coefficient by 10 μV/K or more up to 10¹⁸ per cm³ at 900 K, and the second set's often at heavier doping and lower temperature too. Those values hang on the gap, and on giving electrons and holes the same relaxation time.", "The undoped values hang on the gap, and the coefficient above all on the assumption that electrons and holes have the same relaxation time. At 600 K they hold only for a perfect crystal, since a real one's defects can outnumber so few carriers. At 300 K so few carriers cross the gap that they aren't given.", "The remaining notes are on the crystal's structure and ground state.", "The ground state's band edges weren't searched for again with spin–orbit coupling, so its gap with that may be too wide.", "At its size, the gap in r²SCAN+rVV10 is typically 20 to 40% too narrow, by our tests, and can be under half the real one."]}, "run_times": {"this_property": ["Our DFT code, r²SCAN single point, 2 runs (6 atoms): 5 s (75 k-points) and 7 s (216 k-points) on 4 vCPUs.", "Our DFT code, r²SCAN single point with band energies, 9 runs (6 atoms, 128 k-points): from 5 s (bands at 3 k-points) to 11 s (bands at 56 k-points) on 4 vCPUs, summing to 73 s.", "Gaussian-process model of a hybrid's correction to the bands, 3 runs: 1 s each on 4 vCPUs (AMD EPYC), summing to 3 s.", "Our DFT code, HSE06 single point with band energies, 2 runs (6 atoms, 75 k-points, light settings): 2.6 min (bands at 20 k-points) and 3.3 min (bands at 28 k-points) on 16 vCPUs (AMD EPYC).", "Our DFT code, r²SCAN single point with band energies (6 atoms, 128 k-points, bands at 191 k-points): 14 s on 16 vCPUs (Intel Xeon).", "BoltzTraP2, band interpolation and Boltzmann transport, 3 runs (6 atoms, 4 bands): from 16 s to 19 s (both of those: 322 irreducible k-points) on 4 vCPUs (Intel Xeon), summing to 53 s.", "BoltzTraP2, band interpolation and search for valleys (6 atoms, 4 bands, 137 irreducible k-points): 12 s on 4 vCPUs (Intel Xeon).", "Together these used 1.8 vCPU-hours."]}}